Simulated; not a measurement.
{"formula": "MgSnSb2", "space_group": "I-42d", "property": "electronic permittivity and Born charges", "method": {"name": "HSE06 perturbation theory, with the ions held, on the structure from r²SCAN+rVV10", "program": "dft", "known_error": "In our tests of HSE06 on 19 crystals without moments, the electronic permittivity was typically 2% from the measured one, and at worst 35% too low."}, "notes": ["Those differ slightly, which adds to the error of any difference between the runs, and can by itself fail a check.", "The structure's stability wasn't tested in HSE06.", "The values leave out spin–orbit coupling.", "The remaining notes are on the crystal's structure and ground state.", "Without spin–orbit coupling, a narrow gap in r²SCAN+rVV10 of a compound of Sb, Te, Hg or Tl can be too wide as well as too narrow.", "With spin–orbit coupling a gap in r²SCAN+rVV10 is usually too narrow, so it needn't be nearer the real one than the gap without."], "caution": "Some of these results are doubtful; see the notes after them.", "values": {"electronic_permittivity": null, "refractive_index": null, "principal_refractive_indices": null, "birefringence": null, "reflectance_below_the_gap": null, "electronic_polarisability_Å3_per_formula_unit": null, "electronic_permittivity_tensor": null, "born_charges_e": null}, "structure": {"cell": {"a": 6.538, "c": 12.842}, "sites": [["Mg", "4a", 0, 0, 0], ["Sn", "4b", 0, 0, 0.5], ["Sb", "8d", 0.249, 0.25, 0.125]], "relaxed_in": "r²SCAN+rVV10", "starting_structure": "a calculated one, made by putting other elements into a structure from the Materials Project or the Crystallography Open Database and relaxing it with the learned potential PET-OMat"}, "ground_state": {"method": "r²SCAN+rVV10", "program": "dft", "energy_above_hull_meV_per_atom": 22, "magnetic_order": "none"}, "notes_on_the_results": {"notes": ["The numbers that follow are only as calculated, and are too unsure to count as results. The response to a field didn't converge with the k-points of our usual mesh, and no finer one was run.", "Electronic permittivity ε∞, with the ions held: 9.81 in the plane of a and b and 10.50 along c, with a mean of 10.04. Well below the gap and above the vibrations, the mean gives a refractive index of 3.169, and the birefringence is 0.109, with the higher index for a field along c.", "Born charges in e, as means over directions: Mg +1.79 (principal values +1.53, +1.92 and +1.92), Sn +1.91, Sb −1.85 (principal values −2.31, −1.84 and −1.41).", "Where the gap without exact exchange is narrow or closed, as it is here, HSE06's electronic permittivity can be far off."]}, "run_times": {"this_property": ["HSE06 single point (8 atoms, 32 k-points): 26 s on 16 vCPUs (AMD EPYC).", "HSE06 DFPT permittivity and Born charges with their ground state (8 atoms, 32 k-points): 10 min on 32 vCPUs (AMD EPYC).", "r²SCAN DFPT permittivity and Born charges with their ground state (8 atoms, 32 k-points): 1.8 min on 4 vCPUs (AMD EPYC).", "r²SCAN DFPT permittivity and Born charges with their ground state (8 atoms, 75 k-points, further k-points of its own for the field's response): 1.8 min on 4 vCPUs (Intel Xeon 6975P-C).", "Together these used 5.7 vCPU-hours."]}}